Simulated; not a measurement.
{"series": "Capture at the levels of Ru_Ti in rutile TiO₂", "what_changes": "the charge", "about": "These values are gathered from the members' own records, and the series may have further members that aren't given here. A pair of members is compared in the methods that have both. The methods disagree on it if two put it in opposite orders, each by more than any stated margin, and it's otherwise too close to tell if one is within that margin. Signs are counted likewise. A percentage is null where the mean size is within the margin. Agreement between methods doesn't show that they're right.", "quantities": [{"quantity": "the level above the valence band, in eV", "methods_and_checks": ["DFT, in supercells of 120 to 224 sites, with the screened hybrid HSE06, r²SCAN with 1/ε∞ of exact exchange (DD-r²SCAN), the middle-range hybrid HISS and plain r²SCAN. Each has its own band edges and its own curves, along the line between the two charges' minima. A small v is a vacancy. HSE06's levels passed their lab check, missing 55 measured ones, mostly in Si, Ge and GaN, by 0.13 eV on average (10% of the gap), while HISS's and r²SCAN's failed it. HSE06's differences within a host missed by 0.14 eV, nearly their own mean size, its only three in oxides were about 0.4 eV too shallow, and no gate oxide or silicon nitride was checked."], "members": [{"member": "(+3/+2)", "note": "Its own record has further notes.", "HSE06": 0.41, "DD-r²SCAN": 0.42, "HISS": 0.41, "r²SCAN": 0.07}, {"member": "(+2/+1)", "note": "Its own record has further notes.", "HSE06": 0.5, "DD-r²SCAN": 0.49, "HISS": 0.51, "r²SCAN": 0.14}, {"member": "(+1/0)", "note": "Its own record has further notes.", "HSE06": 1.58, "DD-r²SCAN": 1.71, "HISS": 1.82, "r²SCAN": 1.15}, {"member": "(0/-1)", "note": "Its own record has further notes.", "HSE06": 2.16, "DD-r²SCAN": 2.25, "HISS": 2.57, "r²SCAN": 1.56}, {"member": "(-1/-2)", "note": "Its own record has further notes.", "HSE06": 2.75, "DD-r²SCAN": 2.79, "HISS": 3.45, "r²SCAN": 1.87}], "agreement": {"margin": 0.03, "all methods": {"on_each_member's_sign": {"agree": 5, "disagree": 0}, "on_each_pair's_order": {"agree": 10, "disagree": 0}}, "DD-r²SCAN against HSE06": {"on_each_member's_sign": {"agree": 5, "disagree": 0}, "on_each_pair's_order": {"agree": 10, "disagree": 0}, "mean_difference": 0.052, "mean_absolute_difference_as_percent_of_the_mean_size": 3.8, "mean_absolute_difference_in_changes_between_members_as_percent_of_their_mean_size": 5.7}, "HISS against HSE06": {"on_each_member's_sign": {"agree": 5, "disagree": 0}, "on_each_pair's_order": {"agree": 10, "disagree": 0}, "mean_difference": 0.272, "mean_absolute_difference_as_percent_of_the_mean_size": 18.4, "mean_absolute_difference_in_changes_between_members_as_percent_of_their_mean_size": 28.4}, "r²SCAN against HSE06": {"on_each_member's_sign": {"agree": 5, "disagree": 0}, "on_each_pair's_order": {"agree": 10, "disagree": 0}, "mean_difference": -0.522, "mean_absolute_difference_as_percent_of_the_mean_size": 35.3, "mean_absolute_difference_in_changes_between_members_as_percent_of_their_mean_size": 20.8}}}, {"quantity": "the mean of the two charges' relaxation energies, in eV", "methods_and_checks": ["DFT, in supercells of 120 to 224 sites, with the screened hybrid HSE06, r²SCAN with 1/ε∞ of exact exchange (DD-r²SCAN), the middle-range hybrid HISS and plain r²SCAN. Each has its own band edges and its own curves, along the line between the two charges' minima. A small v is a vacancy. These missed their lab check: 20 in HSE06, mostly in GaN, were too large by 0.17 eV on average (53% of their mean), as an offset and not a factor, though changes within a host were good to 28%."], "members": [{"member": "(+3/+2)", "note": "Its own record has further notes. HSE06's, DD-r²SCAN's and r²SCAN's rest on an extended curve.", "HSE06": 0.78}, {"member": "(+2/+1)", "note": "Its own record has further notes. DD-r²SCAN's and r²SCAN's rest on an extended curve.", "HSE06": 0.85, "DD-r²SCAN": 0.79, "HISS": 0.97, "r²SCAN": 0.57}, {"member": "(+1/0)", "note": "Its own record has further notes.", "HSE06": 0.85, "DD-r²SCAN": 0.83, "HISS": 0.91}, {"member": "(0/-1)", "note": "Its own record has further notes.", "DD-r²SCAN": 0.69, "HISS": 0.82, "r²SCAN": 0.56}, {"member": "(-1/-2)", "note": "Its own record has further notes.", "HSE06": 0.54, "DD-r²SCAN": 0.5, "HISS": 0.65, "r²SCAN": 0.41}]}, {"quantity": "the classical barrier to capturing an electron, in eV, where the level is in the gap and the curves give one under 2.5", "methods_and_checks": ["DFT, in supercells of 120 to 224 sites, with the screened hybrid HSE06, r²SCAN with 1/ε∞ of exact exchange (DD-r²SCAN), the middle-range hybrid HISS and plain r²SCAN. Each has its own band edges and its own curves, along the line between the two charges' minima. A small v is a vacancy. These missed their lab check: half of 16 in HSE06 were 0.12 to 2.3 eV where the measured activation energy is under 0.09, so a high one doesn't show that the real capture is slow."], "members": [{"member": "(+3/+2)", "note": "Its own record has further notes. HSE06's, DD-r²SCAN's, HISS's and r²SCAN's rest on an extended curve."}, {"member": "(+2/+1)", "note": "Its own record has further notes."}, {"member": "(+1/0)", "note": "Its own record has further notes. HSE06's, DD-r²SCAN's, HISS's and r²SCAN's rest on an extended curve.", "r²SCAN": 0.04}, {"member": "(0/-1)", "note": "Its own record has further notes. DD-r²SCAN's and r²SCAN's rest on an extended curve.", "r²SCAN": 0.01}, {"member": "(-1/-2)", "note": "Its own record has further notes.", "HSE06": 0.01, "DD-r²SCAN": 0.02, "HISS": 0.0, "r²SCAN": 0.0}]}, {"quantity": "the classical barrier to capturing a hole, in eV, where the level is in the gap and the curves give one under 2.5", "methods_and_checks": ["DFT, in supercells of 120 to 224 sites, with the screened hybrid HSE06, r²SCAN with 1/ε∞ of exact exchange (DD-r²SCAN), the middle-range hybrid HISS and plain r²SCAN. Each has its own band edges and its own curves, along the line between the two charges' minima. A small v is a vacancy. These missed their lab check: half of 16 in HSE06 were 0.12 to 2.3 eV where the measured activation energy is under 0.09, so a high one doesn't show that the real capture is slow."], "members": [{"member": "(+3/+2)", "note": "Its own record has further notes. HSE06's, DD-r²SCAN's and r²SCAN's rest on an extended curve.", "HSE06": 0.04, "DD-r²SCAN": 0.03, "HISS": 0.05}, {"member": "(+2/+1)", "note": "Its own record has further notes. DD-r²SCAN's and r²SCAN's rest on an extended curve.", "HSE06": 0.03, "DD-r²SCAN": 0.02, "HISS": 0.04, "r²SCAN": 0.07}, {"member": "(+1/0)", "note": "Its own record has further notes.", "r²SCAN": 0.05}, {"member": "(0/-1)", "note": "Its own record has further notes."}, {"member": "(-1/-2)", "note": "Its own record has further notes."}]}]}